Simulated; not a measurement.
{"material": "amorphous Al₂Ti₂O₇ on GaN", "family": "amorphous insulators on GaN and silicon carbide", "design": {"channel": "GaN", "host": "Ti", "guest": "Al", "share": 0.5, "nitrogen": 0}, "what": "one cell of amorphous Al₂Ti₂O₇", "formula": "Al20Ti20O70", "method": "Quenched from the melt with the learned potential PET-MAD, which also gave the vibrations, and relaxed with its cell in r²SCAN (our DFT code). The gap with vibrations is from one snapshot, so its difference from the gap at rest is noisy. A gap is at Γ. It passes over one filled level for every 20 anions, and up to as many empty ones that are spread over fewer than ten atoms. The optical permittivity is from r²SCAN in VASP.", "check_against_measurements": {"summary": "Barriers for holes were compared with 18 photoemission values from three groups, mostly of simple oxides on GaN. A change of insulator within one group's values was 0.63 eV off, against 1.03 eV for predicting no change, but among the metal oxides alone it was hardly better than predicting no change. Barriers for electrons failed the same check (1.6 eV off, no better than no change), and oxynitrides, the interface's own dipole and the other properties are unchecked.", "properties": {"barrier for holes": {"bar": "missed, with an error in a change of 0.63 eV, where 0.5 was allowed and predicting no change gives 1.03", "least_change_taken_as_resolved": "0.65 eV"}}, "failed": {"barrier for electrons": "an error in a change of 1.63 eV, against a bar of 0.50 and 1.60 for predicting no change"}}, "known_limit": "Against 12 measured cases on GaN and SiC, ten of this method's conduction edges were within about 0.8 eV, as often high as low. MgO's was about 3 eV too low, and that of an oxide of Al and Ti 1.5 eV too high. So a change in the barrier for electrons between insulators was no better than predicting none.", "caveats": ["By our own rule, a cell is partly crystallised if its cations' strongest Bragg peak is over half a perfect crystal's. Glassy ones have 0.15 to 0.4 of it, and some lie between.", "The hybrid's gaps of these glasses can miss those of real films by about 2 eV either way. Silica's is 9.9 eV against a measured 8.9 (Afanas'ev and Stesmans, 2000), and MgO's barriers on GaN are 2.3 eV for holes and 0.1 for electrons, against a measured 1.2 and 2.8 (Supardan and colleagues, 2019)."], "quench_ps": 14.1, "partly_crystallised": false, "density_g_cm3": 3.017, "optical_permittivity_zz": 3.559, "gap_ev": {"r2scan": 3.486, "hse06": 4.776, "dielectric_dependent_pbe0": 5.859, "dielectric_dependent_pbe0_with_vibrations": 5.558}, "cations": {"Al": {"anions_around": 4.35, "median_bond_angstrom": 1.788}, "Ti": {"anions_around": 5.3, "median_bond_angstrom": 1.928}}, "largest_force_left_ev_angstrom": 0.049, "structure_from_learned_potential": {"lattice_angstrom": [[11.378, 0.0, 0.0], [0.0, 11.378, 0.0], [0.0, 0.0, 11.378]], "sites_fractional": [["O", 0.6666, 0.4795, 0.2765], ["O", 0.1883, 0.2849, 0.9279], ["O", 0.2504, 0.227, 0.498], ["O", 0.1382, 0.9644, 0.2094], ["O", 0.1094, 0.7554, 0.9489], ["Al", 0.8725, 0.0219, 0.9], ["O", 0.7512, 0.7731, 0.6687], ["O", 0.9944, 0.7506, 0.1643], ["O", 0.3523, 0.951, 0.6171], ["Ti", 0.9959, 0.9286, 0.182], ["O", 0.3468, 0.7701, 0.0503], ["Al", 0.3144, 0.5114, 0.1336], ["O", 0.0108, 0.2118, 0.0846], ["O", 0.9281, 0.5373, 0.1498], ["Al", 0.6899, 0.9843, 0.0431], ["O", 0.7645, 0.8629, 0.1351], ["Al", 0.387, 0.8914, 0.7589], ["Ti", 0.3126, 0.6171, 0.3973], ["Al", 0.2576, 0.0766, 0.5707], ["Ti", 0.177, 0.3325, 0.3696], ["Al", 0.7913, 0.6308, 0.6375], ["O", 0.2669, 0.1733, 0.7116], ["O", 0.2451, 0.1121, 0.0549], ["Al", 0.059, 0.8942, 0.9055], ["O", 0.1116, 0.0433, 0.6058], ["O", 0.527, 0.8075, 0.5241], ["O", 0.9266, 0.5801, 0.5759], ["O", 0.9656, 0.8721, 0.3453], ["O", 0.1851, 0.5763, 0.0663], ["O", 0.4616, 0.16, 0.0187], ["O", 0.8546, 0.3452, 0.8694], ["Al", 0.8706, 0.9828, 0.3908], ["O", 0.0696, 0.3749, 0.2568], ["O", 0.3049, 0.3549, 0.1318], ["O", 0.8629, 0.3317, 0.6107], ["O", 0.9039, 0.1153, 0.7764], ["Ti", 0.3196, 0.6014, 0.7035], ["Ti", 0.1995, 0.3074, 0.6306], ["Ti", 0.9847, 0.9694, 0.6473], ["O", 0.6939, 0.4698, 0.9859], ["Ti", 0.5956, 0.4988, 0.1061], ["O", 0.4508, 0.528, 0.0616], ["O", 0.4147, 0.1624, 0.2559], ["O", 0.0848, 0.3757, 0.506], ["O", 0.3284, 0.6314, 0.2319], ["Ti", 0.2642, 0.6992, 0.944], ["O", 0.6402, 0.2174, 0.3634], ["Al", 0.9393, 0.4301, 0.5232], ["Ti", 0.8081, 0.6987, 0.1262], ["O", 0.9479, 0.9047, 0.8012], ["O", 0.2814, 0.5477, 0.8671], ["O", 0.6272, 0.0301, 0.2035], ["O", 0.6662, 0.649, 0.1224], ["Ti", 0.1632, 0.2463, 0.0907], ["Al", 0.9739, 0.7217, 0.3205], ["O", 0.2519, 0.6519, 0.5596], ["Ti", 0.9134, 0.2721, 0.7467], ["Ti", 0.8244, 0.5023, 0.9011], ["Al", 0.543, 0.6547, 0.542], ["O", 0.133, 0.0232, 0.861], ["O", 0.8218, 0.6797, 0.3068], ["O", 0.8696, 0.4542, 0.3855], ["Ti", 0.0779, 0.6677, 0.5706], ["Ti", 0.1391, 0.466, 0.8228], ["O", 0.304, 0.758, 0.791], ["Ti", 0.2404, 0.1308, 0.874], ["O", 0.5474, 0.9323, 0.019], ["O", 0.7389, 0.9411, 0.8964], ["O", 0.6905, 0.5996, 0.5159], ["Ti", 0.6736, 0.8823, 0.7564], ["Al", 0.674, 0.3238, 0.2652], ["O", 0.1121, 0.5808, 0.7195], ["O", 0.0347, 0.8108, 0.6014], ["Al", 0.3779, 0.7852, 0.2127], ["O", 0.8197, 0.3011, 0.2048], ["O", 0.6569, 0.9941, 0.6467], ["O", 0.2853, 0.0138, 0.4213], ["Al", 0.6249, 0.9303, 0.5143], ["Al", 0.9243, 0.4132, 0.2427], ["Ti", 0.4159, 0.0092, 0.0287], ["Al", 0.3954, 0.8973, 0.4681], ["Al", 0.8752, 0.1694, 0.141], ["Al", 0.5463, 0.1105, 0.3175], ["O", 0.7946, 0.1011, 0.0279], ["O", 0.7761, 0.5495, 0.765], ["O", 0.2717, 0.4548, 0.3664], ["O", 0.0143, 0.5051, 0.9212], ["Al", 0.7508, 0.5595, 0.3761], ["O", 0.528, 0.8389, 0.781], ["O", 0.8969, 0.058, 0.2526], ["Ti", 0.0299, 0.6171, 0.0454], ["O", 0.7306, 0.9107, 0.4004], ["O", 0.8679, 0.6628, 0.9796], ["O", 0.5645, 0.3345, 0.1536], ["O", 0.457, 0.5873, 0.4354], ["Al", 0.4314, 0.2592, 0.1329], ["O", 0.8873, 0.019, 0.5354], ["O", 0.3573, 0.9983, 0.871], ["O", 0.5315, 0.7886, 0.2502], ["O", 0.971, 0.956, 0.0186], ["Ti", 0.6506, 0.8806, 0.2573], ["O", 0.188, 0.1941, 0.2654], ["O", 0.4687, 0.6085, 0.6708], ["Ti", 0.27, 0.0553, 0.2681], ["O", 0.3662, 0.947, 0.1837], ["O", 0.5177, 0.9964, 0.419], ["O", 0.0709, 0.3325, 0.7374], ["O", 0.077, 0.6509, 0.4066], ["O", 0.3321, 0.7908, 0.3716], ["O", 0.2785, 0.4301, 0.6818]]}, "structure_after_r2scan": {"lattice_angstrom": [[11.426, 0.157, 0.051], [0.157, 11.175, 0.249], [0.051, 0.249, 11.289]], "sites_fractional": [["O", 0.6611, 0.4792, 0.2762], ["O", 0.1878, 0.2907, 0.9142], ["O", 0.2508, 0.231, 0.4916], ["O", 0.1483, 0.9582, 0.2142], ["O", 0.1136, 0.746, 0.9483], ["Al", 0.8707, 0.0238, 0.9007], ["O", 0.7392, 0.7938, 0.63], ["O", 0.0006, 0.745, 0.1688], ["O", 0.3548, 0.9463, 0.6216], ["Ti", 0.0068, 0.9239, 0.1853], ["O", 0.3457, 0.785, 0.0476], ["Al", 0.3059, 0.5042, 0.1677], ["O", 0.0134, 0.2193, 0.0797], ["O", 0.9171, 0.5355, 0.1446], ["Al", 0.6891, 0.9924, 0.0481], ["O", 0.7627, 0.868, 0.1422], ["Al", 0.3935, 0.8827, 0.7637], ["Ti", 0.2954, 0.6305, 0.3989], ["Al", 0.2586, 0.0761, 0.5707], ["Ti", 0.1782, 0.3319, 0.3596], ["Al", 0.7865, 0.6442, 0.6216], ["O", 0.2646, 0.1701, 0.7062], ["O", 0.2424, 0.1077, 0.0415], ["Al", 0.0543, 0.885, 0.9023], ["O", 0.109, 0.0527, 0.5954], ["O", 0.5233, 0.7913, 0.5303], ["O", 0.9231, 0.5936, 0.5607], ["O", 0.9713, 0.8639, 0.3495], ["O", 0.1847, 0.5695, 0.0783], ["O", 0.4666, 0.1557, 0.0202], ["O", 0.8522, 0.3599, 0.87], ["Al", 0.8723, 0.9763, 0.39], ["O", 0.0628, 0.3746, 0.2574], ["O", 0.3052, 0.349, 0.1183], ["O", 0.8612, 0.3455, 0.6108], ["O", 0.9076, 0.1207, 0.7754], ["Ti", 0.3185, 0.5956, 0.7105], ["Ti", 0.1951, 0.3117, 0.6248], ["Ti", 0.9843, 0.9792, 0.6482], ["O", 0.6817, 0.4862, 0.9762], ["Ti", 0.5899, 0.5082, 0.1065], ["O", 0.4392, 0.5399, 0.084], ["O", 0.4153, 0.1649, 0.26], ["O", 0.0891, 0.3863, 0.499], ["O", 0.3124, 0.65, 0.2341], ["Ti", 0.2715, 0.6898, 0.9572], ["O", 0.6363, 0.217, 0.3702], ["Al", 0.9423, 0.4395, 0.5185], ["Ti", 0.8104, 0.7024, 0.128], ["O", 0.9387, 0.903, 0.8034], ["O", 0.2783, 0.5358, 0.8721], ["O", 0.6282, 0.0394, 0.2031], ["O", 0.6699, 0.6531, 0.1218], ["Ti", 0.167, 0.2468, 0.0794], ["Al", 0.979, 0.7111, 0.3267], ["O", 0.2531, 0.6644, 0.569], ["Ti", 0.9105, 0.2831, 0.7487], ["Ti", 0.8192, 0.5191, 0.9026], ["Al", 0.5303, 0.6341, 0.5408], ["O", 0.1378, 0.0052, 0.846], ["O", 0.8265, 0.6755, 0.309], ["O", 0.8659, 0.4488, 0.3834], ["Ti", 0.0816, 0.6713, 0.5818], ["Ti", 0.1417, 0.4521, 0.8347], ["O", 0.3111, 0.7504, 0.8011], ["Ti", 0.2383, 0.1172, 0.8654], ["O", 0.5535, 0.9249, 0.0278], ["O", 0.733, 0.9544, 0.896], ["O", 0.6829, 0.5927, 0.5129], ["Ti", 0.674, 0.8868, 0.7593], ["Al", 0.6715, 0.3216, 0.2647], ["O", 0.1076, 0.5792, 0.7214], ["O", 0.0374, 0.8181, 0.6094], ["Al", 0.3813, 0.79, 0.2136], ["O", 0.8168, 0.298, 0.2037], ["O", 0.6374, 0.9944, 0.6467], ["O", 0.2943, 0.0157, 0.4255], ["Al", 0.6412, 0.8968, 0.5267], ["Al", 0.9173, 0.4087, 0.2407], ["Ti", 0.4214, 0.0042, 0.0269], ["Al", 0.4038, 0.8932, 0.4748], ["Al", 0.8796, 0.1703, 0.1361], ["Al", 0.5473, 0.1098, 0.324], ["O", 0.7975, 0.1062, 0.0259], ["O", 0.7807, 0.5827, 0.7645], ["O", 0.2729, 0.4549, 0.3251], ["O", 0.0185, 0.5009, 0.9282], ["Al", 0.7461, 0.5561, 0.3733], ["O", 0.5358, 0.8303, 0.7924], ["O", 0.9047, 0.0547, 0.2499], ["Ti", 0.032, 0.6133, 0.0472], ["O", 0.7379, 0.8987, 0.4002], ["O", 0.8716, 0.6743, 0.9778], ["O", 0.5658, 0.3363, 0.1493], ["O", 0.4359, 0.5751, 0.4404], ["Al", 0.4361, 0.2586, 0.1292], ["O", 0.8841, 0.0204, 0.5331], ["O", 0.3643, 0.9989, 0.866], ["O", 0.5335, 0.7808, 0.2552], ["O", 0.9763, 0.9551, 0.0186], ["Ti", 0.6438, 0.8836, 0.2644], ["O", 0.1871, 0.1933, 0.2579], ["O", 0.468, 0.5903, 0.6789], ["Ti", 0.2747, 0.055, 0.2711], ["O", 0.3747, 0.952, 0.186], ["O", 0.5304, 0.9785, 0.4148], ["O", 0.0668, 0.3346, 0.7317], ["O", 0.0957, 0.6472, 0.4099], ["O", 0.3342, 0.796, 0.3768], ["O", 0.277, 0.4271, 0.6791]]}, "run_times": ["r²SCAN and HSE06 on the channel's crystal in our DFT code (4 atoms): 11 s on 16 vCPUs (Intel Xeon).", "melt, quench and vibrations of the glass with PET-MAD, 6 runs (110 atoms): 818 to 1,363 s each on 4 vCPUs (Intel Xeon).", "r²SCAN relaxation of the glass in our DFT code, 6 runs (110 atoms): 114 to 442 s each on 16 vCPUs (AMD EPYC, Intel Xeon).", "levels of the glass in our DFT code, once with HSE06 and twice with dielectric-dependent PBE0, 6 runs (110 atoms): 258 to 387 s each on 16 vCPUs (AMD EPYC, Intel Xeon).", "melt and quench of the insulator on the channel with PET-MAD, 10 runs (298 atoms): 894 to 2,779 s each on 16 vCPUs (AMD EPYC, Intel Xeon).", "r²SCAN relaxation of the stack in our DFT code, 10 runs (388 atoms): 297 to 1,218 s each on 16 vCPUs (AMD EPYC, Intel Xeon)."]}